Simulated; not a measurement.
{"formula": "CaV3Sb4", "space_group": "Fmmm", "property": "dilute substitutional solute", "of": {"solute": "Al"}, "method": {"name": "r²SCAN supercell, relaxed in a fixed cell and corrected for its strain", "program": "dft", "known_error": "In pure non-magnetic metals, plain r²SCAN missed 22 measured heats of solution by 0.13 eV on average and up to 0.5, 32 changes of volume by 0.6 Å³ and up to 3.8, with transition metals' the worst, and 18 bindings with a vacancy by 0.07 eV and up to 0.2, and all three heats at saturation were 0.3 to 0.7 eV too high; no compound was checked; no magnet was checked in this functional."}, "notes": ["One atom of Al took the place of one of Sb or V or Ca in an antiferromagnetic supercell of 64 atoms that repeats every 11.3 Å, and the atoms were relaxed in the fixed cell. Each of six unlike sites was calculated.", "An element's sites are numbered in the order in which the structure lists them.", "The values leave out spin–orbit coupling.", "The remaining notes are on the crystal's structure and ground state.", "r²SCAN can give a metal moments that are too large, or that the real one lacks, and can choose the wrong order.", "r²SCAN's large moments on V made several metals' volumes over 5% too large in our tests."], "caution": "Some of these results are doubtful; see the notes after them.", "structure": {"cell": {"a": 5.673, "b": 10.084, "c": 24.122}, "sites": [["Ca", "8i", 0, 0, 0.1954], ["V", "8i", 0, 0, 0.4127], ["V", "16j", 0.25, 0.25, 0.0928], ["Sb", "8h", 0, 0.328, 0], ["Sb", "8i", 0, 0, 0.0645], ["Sb", "16m", 0, 0.156, 0.3179]], "relaxed_in": "r²SCAN", "starting_structure": "a calculated one from the Open Quantum Materials Database"}, "values": {"replaces": "Sb", "site": ["Sb", "8h", 0, 0.328, 0], "heat_of_solution_from_its_element_eV": -0.37, "chemical_potential_of_the_replaced_atom_for_that_heat_from_its_element_eV": -0.27, "heat_of_solution_at_saturation_eV": 0.48, "change_of_volume_Å3_per_solute_atom": -9.7}, "ground_state": {"method": "r²SCAN", "program": "dft", "energy_above_hull_meV_per_atom": 56, "magnetic_order": "antiferromagnetic"}, "notes_on_the_results": {"notes": ["Its heat of solution on Sb1 is −0.37 eV, counted from fcc Al (space group Fm-3m), so dissolving it gives off heat. By these energies the host lies above a mixture of other phases, and so can't grow in equilibrium. The conditions that those would set stand in for its growth, and of them the one that favours the solute most is taken, with a chemical potential, counted from the element at 0 K, of −0.27 eV for Sb, in equilibrium with solid VSb from the Materials Project and solid V₂Sb from OQMD. The heat would be 0.26 eV on Sb2, 0.42 eV on V1, 0.56 eV on V2, 0.63 eV on Sb3 and 1.06 eV on Ca, in the growth that favours each. So those differences needn't be site preferences. The Al prefers the site of Sb1 to that of V1 by 0.97 eV where the host is grown poorest in Sb, and the site of Sb1 to that of V1 by 0.59 eV where it is poorest in V or Ca. At saturation the heat on Sb1 is 0.48 eV, with chemical potentials, counted from the elements at 0 K, of −0.66 eV for Al and −0.08 eV for Sb, in equilibrium with solid CaSb (structure by analogy), solid VSb from the Materials Project, solid V₃Sb₄ from Alexandria and solid Ca₁₄AlSb₁₁ from the Materials Project. That heat depends on how stable solid CaSb and solid V₃Sb₄ really are, for which only a predicted structure was used. The higher the heat at saturation, the less dissolves. The host lies 56 meV per atom above its competing phases of other formulas, and is taken as level with them for the chemical potentials, which is a convention: setting them by the host and some of those phases could move a heat by many times that much.", "With the Al on Sb1, relaxing moves the nearest atoms: 6 V by 0.01 Å inwards on average; 2 Sb by 0.15 Å inwards. The Al ends 0.03 Å off the site, and as nearest neighbours has 6 V at 2.72 to 2.76 Å and 2 Sb at 3.11 Å. By the cell's stress and the host's bulk modulus, each atom of Al would shrink the crystal by 9.7 Å³, or 45% of a mean atom's volume. The Al itself has next to no moment. The cell has a net moment of 0.84 μB.", "On Sb2 the Al would change the volume by −6.5 Å³, and has 6 V at 2.88 to 3.02 Å, 1 Sb at 2.91 Å and 1 Ca at 3.09 Å. On V1 it would change the volume by +4.0 Å³, and has 6 Sb at 2.73 to 3.01 Å and 4 V at 2.78 to 2.86 Å. On V2 it would change the volume by +4.2 Å³, and has 6 Sb at 2.72 to 3.13 Å and 4 V at 2.79 to 2.88 Å. On Sb3 it would change the volume by −8.5 Å³, and has 3 V at 2.63 Å, 3 Sb at 2.97 to 3.14 Å and 2 Ca at 3.36 Å. On Ca it would change the volume by −1.5 Å³, ends 0.84 Å off the site, and has 5 Sb at 2.80 to 3.20 Å and 2 V at 3.20 Å.", "No site between the atoms was calculated. Each cell was relaxed again after the Al had been pushed 0.3 Å off its place, so that no symmetry could hold it. That lowered the cell's energy by 0.12 eV for the lone Al on Ca, and the results above are for that form. A lower form may still have been missed. Zero-point motion and the entropy of vibrations are left out.", "The remaining notes are on the crystal's structure and ground state.", "In its magnetic order, a distortion shifts atoms by up to 0.09 Å, which is averaged out in the structure that is given."]}, "run_times": {"this_property": ["Choice of a supercell: 2 s on 16 vCPUs (Intel Xeon).", "r²SCAN single point, 10 runs (spin-polarised): from 1.8 min (32 atoms, 216 k-points) to 13 min (64 atoms, 108 k-points) on 16 vCPUs, summing to 69 min.", "r²SCAN relaxation in a fixed cell, 19 runs (64 atoms, 18 k-points, spin-polarised): from 2.5 min (4 steps) to 12 min (6 steps) on 16 vCPUs, summing to 85 min.", "Together these used 41 vCPU-hours.", "Its runs, timed or not, include those on the perfect crystal, but not any shared ones behind its elements' energies and its competing phases."]}}